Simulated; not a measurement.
{"formula": "HgBrF5", "space_group": "C2/c", "property": "Bader charges", "method": {"name": "r²SCAN+rVV10, with Bader's analysis of the density", "program": "our DFT code", "known_error": "In our tests on over 100 crystals, our DFT code's and VASP's mean charges of an element differed by 0.01 e in the median, and by about 0.3 e at most, in perchlorates, where our DFT code's match a calculation with all the electrons."}, "notes": ["Sites are numbered by element in the order of the structure's list, and are given only where an element's atoms differ by 0.05 e or more.", "A Bader charge is not an oxidation state: in a salt it's usually smaller, and in an alloy it also counts how the atoms share the space.", "Our own script averages the atoms' charges, and gives any maximum of the density on a bond between two like atoms of a non-metal or metalloid to those atoms.", "The values leave out spin–orbit coupling.", "The remaining notes are on the crystal's structure and ground state.", "The gap of a halide in r²SCAN+rVV10 is typically 25 to 35% too narrow, by our tests."], "structure": {"cell": {"a": 6.313, "b": 7.314, "c": 8.344, "beta": 93.99}, "sites": [["Hg", "4a", 0, 0, 0], ["Br", "4e", 0, 0.4727, 0.25], ["F", "4e", 0, 0.9519, 0.25], ["F", "8f", 0.1395, 0.2879, 0.3751], ["F", "8f", 0.1551, 0.3586, 0.8946]], "relaxed_in": "r²SCAN+rVV10", "starting_structure": "a calculated one from the Alexandria database"}, "values": {"mean_charges_e": {"Hg": 1.41, "Br": 1.53, "F": -0.59}, "charges_of_unlike_sites_e": {"F1": -0.63, "F2": -0.57, "F3": -0.58}, "mean_basin_volumes_Å3": {"Hg": 17.6, "Br": 16.7, "F": 12.4}}, "ground_state": {"method": "r²SCAN+rVV10", "program": "our DFT code", "energy_above_hull_meV_per_atom": 35, "magnetic_order": "none"}, "notes_on_the_results": {"notes": ["The remaining notes are on the crystal's structure and ground state.", "The crystal's relaxation began in space group P-1 with 14 atoms in the primitive cell, and ended within 0.03 Å of the higher symmetry of space group C2/c."]}, "run_times": {"this_property": ["Our DFT code, r²SCAN+rVV10 single point with Bader charges (14 atoms, 216 k-points): 12 s on 16 vCPUs (Intel Xeon)."]}}